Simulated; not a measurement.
{"formula": "Ni12Pt3Al", "space_group": "P4/mmm", "property": "plasma frequency and Fermi velocity", "method": {"name": "r²SCAN", "program": "The DFT code and BoltzTraP2 26.3.1", "known_error": "In our tests on 28 metals, its plasma frequencies missed the measured ones by 13% in the median and were mostly too high, most of all in the magnets Fe and FeSn, at 1.7 and 2.6 times the measured."}, "notes": ["BoltzTraP2 interpolated the bands from 1755 irreducible k-points. The sums over the Fermi surface are at 300 K, without spin–orbit coupling. The plasma frequency is Drude's, unscreened. All electrons are taken to have one mean free path λ, which isn't calculated. Correlations that make electrons heavier are left out.", "These are the figures of the magnetic order that is given, and can change much with that order.", "The remaining notes are on the crystal's structure and ground state.", "r²SCAN can give a metal moments that are too large, or that the real one lacks, and can choose the wrong order."], "values": {"plasma_frequency_eV": 4.67, "rms_fermi_velocity_1e5_m_per_s": 2.97, "resistivity_times_mean_free_path_1e-16_ohm_m2": 9.59, "lowest_plasma_frequency_eV": 4.1, "highest_plasma_frequency_eV": 4.92, "resistivity_times_mean_free_path_along_best_axis_1e-16_ohm_m2": 8.24, "resistivity_times_mean_free_path_along_worst_axis_1e-16_ohm_m2": 14.2, "spin_polarisation_of_current_percent": 50}, "structure": {"cell": {"a": 3.606, "c": 14.347}, "sites": [["Ni", "1a", 0, 0, 0], ["Ni", "1b", 0, 0, 0.5], ["Ni", "2g", 0, 0, 0.2547], ["Ni", "4i", 0, 0.5, 0.1272], ["Ni", "4i", 0, 0.5, 0.3804], ["Pt", "1c", 0.5, 0.5, 0], ["Pt", "2h", 0.5, 0.5, 0.2527], ["Al", "1d", 0.5, 0.5, 0.5]], "relaxed_in": "r²SCAN", "starting_structure": "a calculated one from the Materials Project"}, "ground_state": {"method": "r²SCAN", "program": "dft", "energy_above_hull_meV_per_atom": 39, "magnetic_order": "ferromagnetic"}, "notes_on_the_results": {"notes": ["The plasma frequency is 4.92 eV in the ab plane and 4.10 along c, with a root mean square of 4.67.", "The resistivity times λ is 8.24 × 10⁻¹⁶ Ω m² in the ab plane and 14.2 along c, with a harmonic mean of 9.59.", "The mean plasma frequency is 4.03 eV for the majority spin and 2.34 eV for the minority spin, which add in squares. In these sums the two spins have 0.17 and 0.93 states per eV and atom, with root-mean-square velocities of 6.58 and 1.62 × 10⁵ m/s. With one relaxation time, the current's spin polarisation is 50%, in favour of the majority spin."]}, "run_times": {"this_property": ["r²SCAN single point with band energies, 22 runs (16 atoms, 1,296 k-points, spin-polarised): from 31 s (bands at 56 k-points) to 2.9 min (bands at 251 k-points) on 16 vCPUs, summing to 35 min.", "BoltzTraP2, band interpolation and Boltzmann transport, 5 runs (16 atoms): from 16 s (32 bands, 56 irreducible k-points) to 43 s (35 bands, 1,755 irreducible k-points) on 4 vCPUs (AMD EPYC), summing to 2.3 min.", "Together these used 9.4 vCPU-hours."]}}